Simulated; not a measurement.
{"title": "The residual resistivity of TiSi2 (C54) with Zr on sites of Ti, 6.2 for each 100 of all its sites, which is 19% of its Ti sites", "composition, at.%": {"Ti": 27.1, "Si": 66.7, "Zr": 6.2}, "the perfect crystal": "TiSi2 (C54), Fddd (70)", "series": ["The residual resistivity of TiSi2 (C54) with Zr on sites of Ti", "The residual resistivity of TiSi2 (C54) with defects, about 6 for each 100 of all the crystal's sites", "The residual resistivity of silicides with Zr on sites of the other element, about 6 for each 100 of all the crystal's sites"], "method": "The Kubo–Greenwood formula, summed by our own script on the levels and velocities of plane-wave PAW DFT in VASP 6.6.1, in r²SCAN, PBEsol and LDA, all on structures that PBEsol relaxed at 400 eV on 2×2×2 k-points. Each method has one self-consistent run on each cell, on 8 other inequivalent k-points, at 400 eV, with a Gaussian smearing of 0.1 eV and the PBE PAW datasets Si, Ti_pv and Zr_sv. The runs have no spin, and no moments were tried. A periodic cell conducts perfectly by itself, so each one's conductivity, as a mean over directions, was summed with an added scattering rate η of 0.1 to 0.5 eV (a Lorentzian's half width), and fitted to 1/(ρ + aη) + cη. The result is the cells' mean ρ, and the extrapolation is our own. The atoms are at rest, so it leaves out phonons, as well as grain boundaries, surfaces, spin–orbit coupling and localisation beyond the cell.", "structures found by": "Three supercells of different shapes each had 70 Ti and 140 Si sites. In each, 13 random Ti atoms were replaced by Zr. Each cell was shaken and relaxed on the learned potential PET-MAD, and PBEsol then relaxed its atoms and its cell. The disorder is frozen in, and wasn't annealed. We didn't calculate whether the crystal would hold so much, or would hold it in this form, so a real film may instead have other defects, clusters or a second phase.", "our tests": "We compared about 680 of our results with about 3 defects for each 100 sites, in PBEsol, with the dilute limit by another method and program, which they needn't match exactly. In hosts with ample carriers, about 530 defects with no spin gave a median of 0.99 times that limit, with four fifths between 0.78 and 1.22 times, and all between 0.3 and 2.5. Another 70 weak scatterers, whose limit is under 5 µΩ·cm, gave 0.8 to 2.3 times, and 34 that were run with spin 0.2 to 1.9. In semimetals and other hosts with few carriers, 46 gave 0.1 to 3.3 times. That leaves out the cases that we call unresolved and ten whose guests lay in another place, and no larger amount was compared. The functionals share these errors, so their spread is no bound on them.", "lab check": "This method narrowly passed its lab check on crystals. r²SCAN (or PBEsol, for three with moments) was off by a factor of 1.32 on average, where our limit for passing is 1.35, against the measured residual resistivities of 21 crystals with 2 to 26% of vacancies or solutes. It gave 0.6 to 1.3 times the measured value, but 3.5 times for one nitride whose perfect crystal is unstable. It put in the right order all ten pairs that differ only in amount, and whose measured values differ by over 20%. None had interstitials or exchanged atoms, and none was of NiAl, TiN, Ru, Mo, Rh or Ir.", "doubts": ["Some of these results are doubtful; see the notes after them."], "the methods' range, as % of their mean": 6, "each element's rough share of the states at the Fermi level within the atoms' spheres, in r²SCAN, %": {"Ti": 71, "Si": 19, "Zr": 10}, "the first cell": {"vectors, Å": [[-4.819, -12.39, 4.291], [4.823, 4.137, 12.898], [-12.055, 8.267, 4.301]], "atoms, Å": [["Si", -15.67, -3.41, 10.74], ["Si", -3.66, -8.99, 6.39], ["Si", -14.47, -2.83, 12.89], ["Si", -2.36, -5.44, 8.58], ["Si", -3.56, -3.39, 6.39], ["Si", -3.59, -0.76, 6.46], ["Si", -2.37, -2.74, 8.59], ["Si", -2.43, 2.79, 8.65], ["Si", -1.17, 0.7, 6.45], ["Si", -1.19, 3.42, 6.38], ["Si", 0.02, 1.3, 8.59], ["Si", -4.88, -5.43, 12.92], ["Si", -3.62, -7.49, 10.75], ["Si", -3.62, -4.9, 10.75], ["Si", -2.41, -6.92, 12.92], ["Si", -2.4, -1.27, 12.9], ["Si", -1.16, -3.39, 10.7], ["Si", -1.18, -0.7, 10.75], ["Si", 0.01, -2.71, 12.9], ["Si", -0.03, 2.82, 12.86], ["Si", 1.24, 0.72, 10.73], ["Si", 1.26, 3.4, 10.81], ["Si", 2.46, 1.34, 12.84], ["Si", -2.43, -5.48, 17.19], ["Si", -1.23, -7.53, 15.1], ["Si", -1.19, -4.87, 15.09], ["Si", -4.82, -11.05, 4.3], ["Si", -4.83, -5.48, 4.28], ["Si", 1.17, -3.42, 15.09], ["Si", 1.2, -0.77, 15.03], ["Si", -2.46, -6.89, 4.29], ["Si", -2.36, -1.33, 4.34], ["Si", -1.15, -3.44, 2.14], ["Si", -1.15, -0.69, 2.14], ["Si", -12.05, 5.51, 8.58], ["Si", -4.86, -9.65, 8.57], ["Si", -6.04, 0.72, 6.37], ["Si", -6.06, 3.45, 6.44], ["Si", -4.8, 1.36, 8.66], ["Si", -9.65, -5.47, 12.9], ["Si", -3.62, 4.9, 6.44], ["Si", -8.41, -4.85, 10.81], ["Si", -2.46, 5.51, 8.6], ["Si", -7.24, -1.33, 12.92], ["Si", -6.05, -3.39, 10.8], ["Si", -5.99, -0.73, 10.81], ["Si", -4.86, -2.73, 12.91], ["Si", -4.85, 2.82, 12.84], ["Si", -3.6, 0.72, 10.76], ["Si", -3.62, 3.44, 10.75], ["Si", -2.37, 1.36, 12.85], ["Si", -2.42, 6.92, 12.9], ["Si", -1.25, 4.89, 10.81], ["Si", -6.04, -4.82, 15.06], ["Si", -0.01, 5.49, 12.91], ["Si", -4.84, -1.35, 17.19], ["Si", -3.67, -3.39, 15.11], ["Si", -3.64, -0.76, 15.04], ["Si", -2.43, -2.77, 17.21], ["Si", -7.19, -1.33, 4.34], ["Si", -1.2, 0.67, 15.04], ["Si", -1.2, 3.49, 15.05], ["Si", -4.85, -2.8, 4.34], ["Si", -4.86, 2.8, 4.23], ["Si", -3.62, 0.77, 2.14], ["Si", -8.44, -8.96, 6.43], ["Si", -2.37, 1.32, 4.23], ["Si", -7.25, -5.53, 8.59], ["Si", -6.06, -7.56, 6.45], ["Si", -6.07, -4.87, 6.39], ["Si", -4.88, -6.96, 8.58], ["Si", -4.76, -1.3, 8.61], ["Si", -8.44, 4.86, 6.43], ["Si", -13.26, -4.83, 10.74], ["Si", -7.2, 5.47, 8.53], ["Si", -12.02, -1.37, 12.9], ["Si", -10.88, -3.37, 10.81], ["Si", -10.83, -0.71, 10.79], ["Si", -9.64, -2.78, 12.92], ["Si", -9.63, 2.79, 12.87], ["Si", -8.47, 0.74, 10.8], ["Si", -8.45, 3.38, 10.72], ["Si", -7.24, 1.37, 12.9], ["Si", -7.19, 6.93, 12.94], ["Si", -5.98, 4.84, 10.73], ["Si", -5.98, 7.58, 10.76], ["Si", -4.83, 5.5, 12.9], ["Si", -9.6, -1.38, 17.2], ["Si", -8.44, -3.4, 15.07], ["Si", -8.44, -0.7, 15.05], ["Si", -7.23, -2.78, 17.2], ["Si", -7.18, 2.77, 17.18], ["Si", -6.07, 0.71, 15.05], ["Si", -6.07, 3.46, 15.03], ["Si", -4.86, 1.33, 17.24], ["Si", -9.62, 2.78, 4.29], ["Si", -3.62, 4.92, 15.03], ["Si", -3.61, 7.56, 15.05], ["Si", -7.23, 1.36, 4.27], ["Si", -12.11, -5.51, 8.59], ["Si", -10.86, -7.55, 6.44], ["Si", -10.89, -4.88, 6.4], ["Si", -9.67, -6.97, 8.59], ["Si", -9.64, -1.33, 8.61], ["Si", -8.41, -3.39, 6.41], ["Si", -8.47, -0.73, 6.41], ["Si", -7.24, -2.79, 8.61], ["Si", -7.22, 2.85, 8.59], ["Si", -13.26, 0.81, 10.74], ["Si", -1.2, -4.82, 6.42], ["Si", -12.01, 1.37, 12.89], ["Si", 0.02, -1.36, 8.6], ["Si", -10.88, 4.84, 10.72], ["Si", -10.87, 7.57, 10.75], ["Si", -9.68, 5.46, 12.93], ["Si", 2.41, 2.72, 8.61], ["Si", -8.43, 9.03, 10.76], ["Si", -13.25, -0.76, 15.05], ["Si", -7.21, 9.55, 12.9], ["Si", 0.0, -5.45, 12.9], ["Si", -10.81, 0.75, 15.01], ["Si", -10.87, 3.41, 14.99], ["Si", -9.58, 1.32, 17.19], ["Si", -9.61, 6.98, 17.2], ["Si", -8.39, 4.89, 14.98], ["Si", -8.41, 7.56, 15.05], ["Si", -7.19, 5.51, 17.18], ["Si", -7.22, 11.04, 17.2], ["Si", -6.01, 8.98, 15.05], ["Si", -10.8, -0.75, 19.4], ["Si", -9.64, 5.48, 4.3], ["Si", -14.51, -1.36, 8.59], ["Si", -8.44, 0.69, 19.35], ["Si", -13.27, -0.79, 6.44], ["Si", -12.11, -2.81, 8.61], ["Si", -12.05, 2.86, 8.57], ["Si", -10.8, 0.74, 6.38], ["Si", -10.82, 3.42, 6.44], ["Si", -9.63, 1.42, 8.59], ["Si", -9.67, 6.93, 8.54], ["Ti", -1.19, -6.2, 10.74], ["Ti", -1.19, 2.07, 10.73], ["Ti", -2.38, 0.01, 8.6], ["Ti", -3.63, -6.19, 15.06], ["Ti", -1.22, -2.07, 15.05], ["Ti", 0.02, 0.03, 12.88], ["Ti", -6.03, -10.32, 6.41], ["Ti", 2.42, 4.14, 12.93], ["Ti", -3.63, -6.19, 6.44], ["Ti", -4.86, -8.26, 4.31], ["Ti", -1.18, -2.06, 6.45], ["Ti", -2.4, -4.13, 4.26], ["Ti", 1.21, 2.06, 6.44], ["Ti", 0.01, 0.0, 4.29], ["Ti", -3.62, 6.22, 10.76], ["Ti", -4.82, 4.14, 8.58], ["Ti", -6.05, -2.05, 15.06], ["Ti", -7.25, -4.1, 12.93], ["Ti", -4.82, 0.03, 12.91], ["Ti", -1.22, 6.22, 15.03], ["Ti", -2.42, 4.15, 12.91], ["Ti", -8.47, -6.2, 6.44], ["Ti", -4.85, -4.13, 17.21], ["Ti", -6.01, -2.07, 6.47], ["Ti", -7.25, -4.14, 4.27], ["Ti", -4.8, 0.0, 4.29], ["Ti", -6.04, -6.19, 10.75], ["Ti", -7.26, -8.28, 8.58], ["Ti", -3.6, -2.06, 10.76], ["Ti", -10.83, -2.06, 15.06], ["Ti", -12.06, -4.14, 12.91], ["Ti", -8.44, 2.09, 15.04], ["Ti", -9.63, 0.0, 12.91], ["Ti", -6.0, 6.22, 15.05], ["Ti", -7.23, 4.14, 12.86], ["Ti", -8.43, -2.08, 19.34], ["Ti", -4.81, 8.26, 12.91], ["Ti", -10.86, -2.08, 6.47], ["Ti", -7.23, -0.01, 17.19], ["Ti", -8.42, 2.08, 6.43], ["Ti", -4.81, 4.14, 17.16], ["Ti", -6.03, 6.22, 6.44], ["Ti", -7.25, 4.13, 4.29], ["Ti", -8.44, -2.05, 10.77], ["Ti", -6.04, 2.07, 10.75], ["Ti", 1.23, -2.04, 10.76], ["Ti", -12.04, 4.14, 12.86], ["Ti", -8.4, 10.33, 15.04], ["Ti", -9.63, 8.24, 12.9], ["Ti", -10.85, 2.05, 19.34], ["Ti", -13.25, 2.06, 6.44], ["Ti", -10.84, 6.2, 6.43], ["Ti", -7.2, 8.27, 17.19], ["Ti", -13.28, -2.04, 10.75], ["Ti", -14.47, -4.13, 8.61], ["Ti", -10.85, 2.09, 10.73], ["Ti", -9.64, 4.16, 8.58], ["Zr", -2.42, -8.27, 8.58], ["Zr", -0.02, 4.13, 8.62], ["Zr", -2.42, -4.09, 12.91], ["Zr", -3.6, -2.06, 2.15], ["Zr", -3.62, 2.08, 15.04], ["Zr", -3.61, 2.07, 6.43], ["Zr", -4.82, -4.13, 8.58], ["Zr", -9.67, -4.14, 8.6], ["Zr", -7.22, 0.02, 8.6], ["Zr", -12.03, 0.0, 17.22], ["Zr", -9.63, 4.16, 17.17], ["Zr", -12.05, 0.02, 8.58], ["Zr", -8.43, 6.2, 10.74]]}, "notes_on_the_results": {"doubts": ["In r²SCAN, PBEsol and LDA a higher range of η moves the value by over 20%.", "The perfect crystal should give zero, but gives 1.1 µΩ·cm in r²SCAN, 1.4 µΩ·cm in PBEsol and 1.4 µΩ·cm in LDA, as the fit can take low transitions between a crystal's own bands for scattering. So the method may not resolve this value, which could be much too high."]}, "run_times": ["relaxations with the learned potential PET-MAD, and not DFT, 4 runs (210 atoms): 28 to 36 s each on 4 vCPUs (AMD EPYC, Intel Xeon).", "PBEsol relaxation, in VASP, 4 runs (210 atoms): 601 to 2,686 s each on 32 vCPUs (AMD EPYC, Intel Xeon).", "r²SCAN single point with optical matrix elements, in VASP, 6 runs (210 atoms): 1,892 to 3,719 s each on 32 vCPUs (AMD EPYC, Intel Xeon).", "PBEsol single point with optical matrix elements, in VASP, 6 runs (210 atoms): 1,251 to 5,797 s each on 32 vCPUs (AMD EPYC, Intel Xeon).", "LDA single point with optical matrix elements, in VASP, 6 runs (210 atoms): 875 to 4,015 s each on 32 vCPUs (AMD EPYC, Intel Xeon)."]}